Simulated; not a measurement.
{"formula": "Li2Ba2ThSe5", "space_group": "C2/m", "property": "band gap", "method": {"name": "HSE06, without phonons or spin–orbit coupling, but for the values that name the coupling", "program": "dft", "known_error": "In our tests on 150 semiconductors to which it gave 1 to 4 eV, HSE06 missed the measured gap by 0.3 eV on average, and was up to about 1 eV too narrow in ionic ones."}, "notes": ["The change that spin–orbit coupling makes to the gap is from HSE06 made self-consistent with it.", "In our tests on 16 gaps under 4 eV, HSE06 with the coupling was 0.2 eV narrower than measured on average, and it can be 1 eV narrower in an ionic crystal.", "Coordinates of k are in the reciprocal axes of the conventional cell."], "structure": {"cell": {"a": 14.183, "b": 4.375, "c": 10.109, "beta": 117.93}, "sites": [["Li", "4i", 0.4279, 0, 0.6751], ["Ba", "4i", 0.1715, 0, 0.7079], ["Th", "2a", 0, 0, 0], ["Se", "2d", 0, 0.5, 0.5], ["Se", "4i", 0.1588, 0, 0.3083], ["Se", "4i", 0.3886, 0, 0.0655]], "relaxed_in": "r²SCAN+rVV10", "starting_structure": "a calculated one, made by putting other elements into a structure from the Materials Project or the Crystallography Open Database and relaxing it with the learned potential PET-OMat"}, "values": {"band_gap_eV": 2.15, "gap_type": "indirect", "valence_top_at": "Γ", "conduction_bottom_at": "zone-boundary point k = (1, 0, 0)", "least_direct_gap_eV": 2.47, "least_direct_gap_at": "zone-boundary point k = (1, 0, 0)", "band_gap_with_spin_orbit_eV": 2.08, "least_direct_gap_with_spin_orbit_eV": 2.43}, "ground_state": {"method": "r²SCAN+rVV10", "program": "dft", "energy_above_hull_meV_per_atom": 0, "band_gap_eV": 1.78, "band_gap_with_spin_orbit_eV": 1.72, "magnetic_order": "none"}, "run_times": {"this_property": ["HSE06 single point with band energies (10 atoms, 36 k-points, bands at 4 k-points): 23 s on 16 vCPUs (AMD EPYC).", "HSE06 single point (10 atoms, 24 k-points): 14 s on 16 vCPUs (AMD EPYC).", "HSE06+SOC single point (10 atoms, 24 k-points): 97 s on 16 vCPUs (AMD EPYC).", "Together these used 36 vCPU-minutes."]}}